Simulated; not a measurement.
{"material": "amorphous HfO₂", "defect": "Ba in place of Hf", "method": "These results are calculated by density functional theory, in the hybrid HSE06 unless a key names another functional. The film is modelled by 6 periodic cells, with no surface, which were chosen from 12 for a low energy and a wide gap. First the learned potential PET-MAD-S 1.6 quenched them from the melt at about 70 K/ps, with springs to keep hot anions from pairing. r²SCAN then aged each by keeping whichever of over 100 local disturbances lowered it, and r²SCAN+rVV10 relaxed it to zero stress. Plain r²SCAN then relaxed its atoms once more. Each site is a random Hf atom of a cell. The film only relaxes about the defect, and isn't melted or annealed with it, so an impurity that was there during growth may be bonded otherwise. Our plane-wave PAW DFT code relaxed each charge at fixed volume and spin, first in r²SCAN (500 eV) from distorted starts and from the neighbouring charges' structures, and then in HSE06 (450 eV) from the best of those, at Γ. Spin–orbit coupling and zero-point motion are left out. Charged cells have Kumagai and Oba's correction, and vertical levels that of Gake et al., both in our own code, with the film's dielectric constants from perturbation theory in r²SCAN, at Γ in one to three of its cells.", "known_error": "In our tests, mostly on vacancies, H and main-group guests in oxides and nitrides, a site's thermodynamic level in HSE06 moved by 0.05 eV in VASP at the same structures (root mean square), by 0.2 in a cell four times as large, and by 0.2 with 60% more starts, which moved a mean of six sites by 0.1. Most hardly moved, and a few by 1 eV or more. Those starts moved HSE06's vertical levels by 0.4 eV, and formation energies in both HSE06 and r²SCAN by 0.2, apart from two sites in Si₃N₄. Where we compared them, HSE06's gaps of such cells lay from about 1.5 eV under measured ones (SiO₂ and AlN) to about 1 over (Nb₂O₅), so whether a level near an edge is in a real film's gap isn't settled.", "check_against_measurements": "In HSE06, eleven vertical levels in amorphous oxides were 0.9 eV from measured absorption, photoemission and detrapping energies (root mean square), which misses our bar of 0.6, though an absorption also has the attraction that these leave out. The error in a change was 1.2 eV, against 2.1 for predicting none. HSE06's thermodynamic levels in two silicate glasses failed against redox potentials in melts: under 80% of pairs were in order, and changes were worse than predicting none. A melt compensates each charge and these cells don't, and the errors follow the defect's charge, by about 1 eV for each unit.", "definitions": "A level is the Fermi level at which two relaxed charges are equal in energy, whatever barrier lies between them. A vertical level keeps the atoms of its first charge, and has no attraction between electron and hole. Each method's edges are its own highest filled and lowest empty levels of the same cell with nothing added. They can be tail states, and they and the film's own traps can lie on the miscoordinated atoms that a fast quench leaves. U is the level at which a charge gains an electron less that at which it loses one. It is given only at sites where every carrier is on or beside the defect, and the spin on the Ba changes in both steps with no bond between anions made or broken, so its mean needn't be the difference of the mean levels. A carrier counts as spread if under about half of it lies in a sphere of 15 atoms' volume. So small a cell can't hold a shallow, hydrogen-like state. A state with no unpaired electron is spin-restricted. Each method has its own state of each charge, which is the lowest that it found, except that one with a spread carrier has to be 0.7 eV lower to count, and one with a carrier trapped elsewhere 0.5 eV. Charges that weren't tried can be lower, as the film itself can trap further carriers. A bond is any contact within 0.45 Å of the covalent radii's sum that no third atom bridges at over 80°. Formation energies have the Fermi level at the method's own valence edge, and exchange atoms with bcc Ba and hcp Hf. They leave out what the glass itself gained, where undoing the defect shows a gain. If the Ba held all the change, its formal valence would be the charge plus 4. An atom's spin or share is that in its Voronoi cell.", "charges_tried": ["0", "−1", "−2"], "site": "3 of 6", "place_angstrom": [2.03, 9.23, 1.51], "bonds_of_the_Hf_that_was_there_in_r2scan": "O at 2.08, O at 2.08, O at 2.10, O at 2.10, O at 2.15, O at 2.17, O at 2.29 Å", "the_host_cells_atoms_by_number_of_bonds_in_r2scan": {"Hf": {"5": 1, "6": 13, "7": 21, "8": 1}, "O": {"2": 1, "3": 49, "4": 21, "5": 1}}, "structure_before_relaxing_made_from_the_r2scan_host": {"lattice_angstrom": [[10.938, -0.028, -0.03], [-0.025, 11.198, -0.152], [-0.032, -0.155, 10.97]], "positions_angstrom": {"Hf1": [6.68, 6.66, 3.52], "Hf2": [5.98, 1.16, 1.39], "Hf3": [10.53, 9.28, 6.73], "Hf4": [8.79, 0.35, 9.76], "Hf5": [5.12, 8.15, 1.07], "Hf6": [5.06, 5.29, 9.14], "Hf7": [10.78, 1.2, 7.3], "Hf8": [0.88, 11.02, 4.26], "Hf9": [2.1, 4.07, 8.31], "Hf10": [7.64, 8.37, 9.2], "Hf11": [6.44, 10.15, 6.79], "Hf12": [2.28, 2.23, 1.56], "Hf13": [10.41, 8.07, 0.11], "Hf14": [1.04, 5.84, 5.53], "Hf15": [5.57, 2.1, 8.78], "Hf16": [10.15, 6.3, 8.27], "Hf17": [4.31, 5.18, 5.21], "Hf18": [4.87, 4.41, 1.29], "Hf19": [6.79, 6.37, 6.71], "Hf20": [10.22, 4.42, 2.96], "Hf21": [9.7, 7.99, 3.35], "Hf22": [2.2, 5.89, 10.92], "Hf23": [1.15, -0.02, 10.28], "Hf24": [4.48, 10.11, 9.85], "Hf25": [7.17, 3.62, 3.73], "Hf26": [3.73, 8.35, 4.34], "Hf27": [1.99, 2.65, 5.27], "Hf28": [8.8, 1.16, 4.87], "Hf29": [8.14, 5.59, 0.51], "Hf30": [3.17, 10.43, 6.83], "Hf31": [6.45, 10.24, 3.34], "Hf32": [9.12, 10.87, 1.59], "Hf33": [5.0, 1.33, 5.14], "Hf34": [8.44, 3.49, 8.12], "Hf35": [10.64, 3.07, 10.77], "O36": [4.13, 3.11, 4.81], "O37": [10.12, 0.3, 3.44], "O38": [2.72, 10.81, 8.86], "O39": [5.93, 8.7, 10.24], "O40": [3.45, 8.84, 10.97], "O41": [2.77, 8.72, 6.07], "O42": [6.44, 3.84, 8.11], "O43": [6.55, 6.6, 8.76], "O44": [6.88, 2.2, 5.1], "O45": [9.47, 10.98, 6.2], "O46": [2.85, 4.48, 1.15], "O47": [9.28, 4.02, 1.08], "O48": [10.67, 6.25, 3.95], "O49": [9.57, 6.83, 1.56], "O50": [7.49, 10.39, 8.51], "O51": [5.23, 0.78, 10.31], "O52": [7.72, 0.53, 11.42], "O53": [2.3, 9.81, 3.5], "O54": [0.19, 7.32, 6.65], "O55": [2.79, 6.46, 4.64], "O56": [10.61, 10.83, 8.56], "O57": [3.47, 7.97, 2.3], "O58": [5.57, 10.28, 1.34], "O59": [8.95, 9.64, -0.3], "O60": [5.37, 0.91, 7.2], "O61": [8.14, 7.46, 4.57], "O62": [7.1, 8.33, 7.02], "O63": [10.7, 9.17, 4.68], "O64": [1.09, 4.36, 10.06], "O65": [9.1, 3.02, 3.86], "O66": [0.47, 6.8, 9.77], "O67": [8.19, 9.33, 2.62], "O68": [4.89, 10.07, 5.2], "O69": [5.29, 7.09, 5.11], "O70": [1.27, 7.32, 1.15], "O71": [0.41, 4.92, 7.39], "O72": [1.51, 1.97, 10.61], "O73": [8.54, 5.43, 7.22], "O74": [4.37, 6.29, 0.14], "O75": [7.69, 0.67, 2.88], "O76": [10.01, 2.09, 9.04], "O77": [4.01, 3.38, 8.98], "O78": [9.32, 4.5, 9.63], "O79": [0.77, 4.07, 4.46], "O80": [5.13, 5.16, 3.13], "O81": [9.46, 8.28, 8.15], "O82": [4.26, 2.41, 1.27], "O83": [7.54, 1.86, 9.11], "O84": [6.68, 6.8, 1.4], "O85": [0.9, 9.48, -0.3], "O86": [7.26, 10.9, 5.1], "O87": [6.61, 5.03, 5.09], "O88": [9.15, 2.34, 6.62], "O89": [2.61, 4.49, 6.27], "O90": [5.66, 8.41, 3.12], "O91": [1.95, 1.58, 3.46], "O92": [3.05, 0.81, 5.67], "O93": [2.23, 11.33, 0.97], "O94": [5.2, 0.71, 3.31], "O95": [0.23, 1.56, 5.35], "O96": [3.02, 5.78, 8.99], "O97": [1.09, 10.68, 6.47], "O98": [4.92, 5.58, 7.08], "O99": [10.31, 0.84, 0.31], "O100": [0.56, 3.38, 1.78], "O101": [10.72, 9.29, 1.93], "O102": [6.3, 4.62, -0.23], "O103": [8.11, 5.24, 2.87], "O104": [4.79, 9.66, 7.92], "O105": [6.48, 3.09, 1.97], "O106": [8.74, 6.89, 10.13], "O107": [1.59, 2.31, 7.4], "Ba108": [2.03, 9.23, 1.51]}}, "gap_in_hse06_ev": 5.76, "gap_in_r2scan_ev": 4.62, "levels": [{"charges": "0/−1", "above_valence_edge_in_hse06_ev": 2.86, "below_conduction_edge_in_hse06_ev": 2.9, "above_valence_edge_in_r2scan_ev": 1.96, "notes_on_hse06": ["Here the spin changes on the atoms beside the Ba, and hardly on the Ba itself."]}, {"charges": "−1/−2", "above_valence_edge_in_hse06_ev": 1.9, "below_conduction_edge_in_hse06_ev": 3.85, "above_valence_edge_in_r2scan_ev": 1.21, "notes_on_hse06": ["Here the spin changes on the atoms beside the Ba, and hardly on the Ba itself."]}, {"charges": "0/−2", "above_valence_edge_in_hse06_ev": 2.38, "below_conduction_edge_in_hse06_ev": 3.37, "above_valence_edge_in_r2scan_ev": 1.59}], "vertical_levels": [{"from_charge": "−1", "to_charge": "−2", "above_valence_edge_in_hse06_ev": 3.68, "below_conduction_edge_in_hse06_ev": 2.08}, {"from_charge": "−2", "to_charge": "−1", "above_valence_edge_in_hse06_ev": 0.42, "below_conduction_edge_in_hse06_ev": 5.34}], "states_in_hse06": [{"charge": "0", "unpaired_electrons": 0, "carriers": "on or beside the defect", "lowest_of_the_charges_tried_at_fermi_levels": "below 2.38 eV", "formation_energy_in_r2scan_ev": 7.02, "bonds_of_the_added_Ba": "O at 2.43, O at 2.52, O at 2.63, O at 2.63, O at 2.75, O at 2.82, O at 2.93, O at 2.99, O at 3.23 Å", "new_bonds_between_anions": ["O85–O101 at 1.44 Å"], "other_minima": [{"uncorrected_energy_over_this_in_hse06_ev": 0.18, "unpaired_electrons": 0}, {"uncorrected_energy_over_this_in_hse06_ev": 1.18, "unpaired_electrons": 0}], "unpaired_electrons_tried_in_either_method": [0, 2], "starts": {"HSE06": 3, "r²SCAN": 21}, "largest_force_ev_per_angstrom": 0.034, "relaxed_positions_of_atoms_that_moved_over_0.15_angstrom": {"Hf1": [6.33, 6.83, 3.61], "Hf3": [11.11, 8.71, 7.17], "Hf5": [5.24, 8.12, 0.76], "Hf6": [4.93, 5.18, 9.08], "Hf7": [10.74, 1.03, 7.06], "Hf8": [0.05, 10.37, 4.41], "Hf9": [1.95, 3.64, 8.5], "Hf10": [7.83, 8.37, 9.32], "Hf11": [6.33, 10.06, 6.88], "Hf12": [2.4, 2.59, 1.16], "Hf13": [10.74, 8.05, 0.66], "Hf14": [0.9, 5.32, 5.78], "Hf16": [10.33, 6.01, 8.68], "Hf17": [4.26, 5.09, 5.4], "Hf19": [6.98, 6.28, 6.81], "Hf20": [10.22, 4.62, 2.87], "Hf21": [9.28, 7.54, 3.84], "Hf22": [2.19, 6.11, 10.81], "Hf23": [1.14, 0.45, 9.88], "Hf24": [4.22, 10.26, 9.93], "Hf25": [7.17, 3.9, 3.73], "Hf26": [3.28, 8.19, 4.84], "Hf27": [2.13, 2.44, 4.73], "Hf28": [8.6, 1.19, 4.62], "Hf29": [7.81, 5.53, 0.01], "Hf30": [2.99, 10.55, 6.84], "Hf31": [6.08, 10.05, 3.34], "Hf32": [9.26, 11.02, 1.49], "Hf34": [8.52, 3.4, 7.88], "Hf35": [10.39, 3.19, 10.78], "O37": [10.11, 0.61, 3.3], "O38": [2.46, 10.42, 8.82], "O39": [6.03, 8.85, 10.17], "O40": [3.54, 8.69, 10.96], "O41": [2.5, 8.61, 6.6], "O42": [6.51, 3.82, 7.91], "O43": [6.83, 6.32, 9.21], "O44": [6.89, 2.31, 4.92], "O45": [9.48, 11.01, 5.65], "O46": [2.91, 4.6, 0.97], "O47": [9.07, 4.3, 1.06], "O48": [10.38, 5.94, 4.53], "O49": [10.07, 6.69, 2.08], "O50": [7.66, 10.35, 8.39], "O51": [5.39, 0.77, 10.32], "O52": [7.87, 0.81, 11.48], "O53": [1.85, 9.42, 4.08], "O54": [0.6, 6.79, 7.2], "O55": [2.57, 6.26, 4.97], "O56": [10.5, 10.75, 8.46], "O57": [4.74, 8.34, 2.85], "O59": [8.91, 9.78, -0.23], "O60": [5.55, 0.97, 7.2], "O61": [7.7, 7.29, 5.16], "O62": [6.8, 8.21, 7.43], "O63": [10.39, 8.55, 5.34], "O64": [0.65, 4.76, 10.03], "O65": [9.03, 3.15, 3.7], "O66": [0.61, 7.23, 9.9], "O67": [9.84, 9.3, 2.91], "O68": [4.61, 9.84, 5.32], "O69": [4.99, 7.1, 5.11], "O70": [1.56, 7.4, 1.31], "O71": [0.2, 4.31, 7.52], "O72": [1.42, 2.48, 10.29], "O73": [8.71, 5.4, 7.27], "O74": [4.37, 6.35, -0.06], "O75": [7.58, 0.22, 2.84], "O76": [10.03, 2.06, 8.89], "O77": [4.02, 3.25, 8.88], "O78": [9.09, 4.41, 9.58], "O79": [0.89, 3.98, 4.21], "O81": [9.52, 7.97, 8.17], "O82": [4.4, 2.57, 1.19], "O84": [6.46, 6.45, 1.31], "O85": [0.81, 9.95, -0.13], "O86": [6.87, 10.94, 5.08], "O87": [6.4, 5.01, 5.27], "O88": [9.16, 2.25, 6.38], "O89": [2.52, 4.02, 6.4], "O90": [7.34, 8.5, 2.99], "O91": [2.25, 1.71, 2.92], "O92": [3.21, 0.93, 5.72], "O93": [2.76, 11.89, 0.03], "O95": [0.61, 1.34, 5.26], "O96": [2.87, 5.45, 8.95], "O97": [0.94, 10.5, 6.42], "O98": [4.92, 5.77, 7.2], "O99": [10.39, 1.09, 0.2], "O100": [0.49, 3.58, 1.59], "O101": [11.2, 10.05, 1.17], "O102": [6.12, 4.29, -0.41], "O103": [8.06, 5.65, 3.25], "O104": [4.68, 9.98, 8.0], "O106": [8.99, 6.95, 10.51], "O107": [1.6, 1.56, 7.99], "Ba108": [2.75, 10.32, 2.0]}}, {"charge": "−1", "unpaired_electrons": 1, "carriers": "on or beside the defect", "formation_energy_in_r2scan_ev": 8.99, "correction_included_in_hse06_ev": 0.08, "bonds_of_the_added_Ba": "O at 2.45, O at 2.46, O at 2.48, O at 2.57, O at 2.61, O at 2.76, O at 2.86, O at 3.11 Å", "atoms_with_most_spin": [{"atom": "O57", "spin": 0.79, "from_the_added_atom_angstrom": 2.6, "bonds": "Hf at 2.24, Hf at 2.27, Ba at 2.61 Å"}, {"atom": "O90", "spin": 0.14, "from_the_added_atom_angstrom": 3.7, "bonds": "Hf at 2.02, Hf at 2.08, Hf at 2.18, Hf at 2.40 Å"}], "other_minima": [{"uncorrected_energy_over_this_in_hse06_ev": 0.09, "unpaired_electrons": 1}, {"uncorrected_energy_over_this_in_hse06_ev": 0.69, "unpaired_electrons": 1}], "unpaired_electrons_tried_in_either_method": [1], "starts": {"HSE06": 3, "r²SCAN": 13}, "largest_force_ev_per_angstrom": 0.025, "relaxed_positions_of_atoms_that_moved_over_0.15_angstrom": {"Hf1": [6.51, 6.69, 3.51], "Hf3": [10.5, 9.08, 6.89], "Hf5": [5.12, 8.16, 0.88], "Hf7": [10.78, 1.15, 7.15], "Hf8": [0.36, 10.57, 4.41], "Hf9": [2.04, 3.84, 8.5], "Hf12": [2.41, 2.54, 1.27], "Hf13": [10.6, 8.16, 0.29], "Hf14": [1.0, 5.64, 5.67], "Hf16": [10.28, 6.2, 8.49], "Hf18": [4.97, 4.5, 1.22], "Hf19": [6.94, 6.39, 6.68], "Hf21": [9.5, 7.72, 3.42], "Hf22": [2.26, 6.15, 10.8], "Hf23": [1.11, 0.21, 10.13], "Hf24": [4.24, 10.24, 9.9], "Hf26": [3.58, 8.2, 4.59], "Hf27": [2.1, 2.54, 5.09], "Hf28": [8.68, 1.15, 4.75], "Hf31": [6.2, 10.2, 3.41], "Hf32": [8.92, 10.65, 1.66], "O37": [9.99, 0.32, 3.33], "O38": [2.57, 10.75, 8.72], "O39": [5.94, 8.87, 10.21], "O40": [3.45, 8.62, 10.78], "O41": [2.98, 8.45, 6.43], "O43": [6.68, 6.55, 8.83], "O45": [9.63, 10.9, 5.86], "O46": [2.94, 4.59, 0.94], "O48": [10.6, 6.13, 4.09], "O50": [7.66, 10.39, 8.45], "O53": [2.2, 9.74, 4.24], "O54": [0.32, 7.22, 6.85], "O55": [2.71, 6.34, 4.75], "O56": [10.49, 10.84, 8.46], "O57": [3.53, 7.68, 2.38], "O58": [5.32, 10.3, 1.35], "O60": [5.64, 1.04, 7.19], "O61": [7.93, 7.36, 4.75], "O62": [6.94, 8.35, 7.12], "O63": [10.43, 8.78, 4.89], "O64": [0.86, 4.72, 10.04], "O66": [0.63, 7.22, 9.7], "O67": [7.92, 9.17, 2.69], "O71": [0.38, 4.76, 7.48], "O72": [1.51, 2.34, 10.22], "O74": [4.46, 6.33, 0.0], "O75": [7.52, 0.52, 2.88], "O76": [10.06, 2.18, 8.86], "O81": [9.33, 8.08, 8.1], "O82": [4.4, 2.57, 1.11], "O83": [7.64, 1.95, 9.2], "O85": [0.66, 9.92, -0.09], "O88": [9.15, 2.25, 6.49], "O89": [2.61, 4.34, 6.33], "O90": [5.4, 8.38, 3.04], "O91": [2.29, 1.96, 3.16], "O92": [3.22, 0.9, 5.8], "O93": [2.7, 11.77, 0.27], "O95": [0.46, 1.32, 5.19], "O96": [3.02, 5.63, 8.91], "O97": [1.04, 10.47, 6.5], "O99": [10.35, 1.15, 0.16], "O100": [0.6, 3.54, 1.63], "O101": [10.47, 9.2, 2.25], "O103": [8.11, 5.39, 2.93], "O104": [4.75, 9.95, 7.97], "O106": [8.92, 6.95, 10.23], "Ba108": [2.27, 9.89, 1.78]}}, {"charge": "−2", "unpaired_electrons": 0, "lowest_of_the_charges_tried_at_fermi_levels": "above 2.38 eV", "formation_energy_in_r2scan_ev": 10.2, "correction_included_in_hse06_ev": 0.4, "bonds_of_the_added_Ba": "O at 2.45, O at 2.50, O at 2.51, O at 2.51, O at 2.52, O at 2.57, O at 2.66 Å", "unpaired_electrons_tried_in_either_method": [0], "starts": {"HSE06": 3, "r²SCAN": 10}, "largest_force_ev_per_angstrom": 0.026, "relaxed_positions_of_atoms_that_moved_over_0.15_angstrom": {"Hf12": [2.32, 2.3, 1.43], "Hf23": [1.13, 0.04, 10.13], "Hf24": [4.22, 10.16, 9.94], "Hf30": [3.12, 10.24, 6.7], "O38": [2.58, 10.71, 8.69], "O40": [3.45, 8.56, 10.83], "O41": [2.94, 8.39, 6.3], "O45": [9.49, 11.0, 6.05], "O53": [2.47, 9.83, 4.2], "O57": [3.56, 7.74, 2.41], "O58": [5.42, 10.26, 1.41], "O60": [5.55, 1.03, 7.2], "O66": [0.53, 6.93, 9.65], "O70": [1.09, 7.16, 1.13], "O85": [0.71, 9.64, -0.38], "O91": [1.96, 1.44, 3.3], "O92": [3.11, 0.9, 5.79], "O93": [2.74, 11.51, 0.34], "O101": [10.45, 9.25, 1.9], "O104": [4.75, 9.87, 7.98], "Ba108": [2.06, 9.56, 1.74]}}]}